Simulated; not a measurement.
{"formula": "Sc5Fe2Cu", "space_group": "I4/mcm", "property": "orbital make-up of the electronic states", "method": {"name": "r²SCAN, with Löwdin's projections of the states", "program": "our DFT code", "known_error": "In our tests on 61 crystals, our DFT code and VASP agreed within 0.05 eV on a centre and 1 point on a share nine times in ten, but another choice of orbitals often changes a share by 10 to 60% of itself, and typically moves a centre by 0.1 eV, or by 0.3 for an early metal's d and 0.7 for a metal's p."}, "notes": ["Our DFT code projects the states on free atoms' orbitals, made orthogonal by Löwdin's method, and our own script averages over energy, so counts and shares are approximate.", "A shell's centre is the mean energy of the middle 80% of its filled states, over all its element's atoms, and its marks are the means around their 10% and 90% points. Its count includes its share of the bonds, so a formally empty shell has one too.", "Energies are from the Fermi level, and states are counted down to −12 eV, or −17 for Sc 3d. A shell may have gaps between its marks, so its centre is a mean and needn't be a level. Weight in a distant band can pull a mark far out, and the centre too.", "Densities of states are of both spins, and are converged to about 5%, except beside narrow peaks and in dips. Those at the Fermi level are averaged over about 0.1 eV, so beside a steep edge they take in its tail.", "The rest of the states lies in shells that aren't named, such as most elements' outer s, or in no orbital, as between the atoms. Most metals' empty p shells aren't projected on, so their neighbours' counts and shares take in part of that weight.", "The d shell of Sc is wide enough to take in part of the neighbours' states, so its weight in the filled states and at the Fermi level can be too high.", "The remaining notes are on the crystal's structure and ground state.", "r²SCAN puts the magnetic metals Cr, Fe and Co too low in energy beside many of their compounds, so one that has been made can seem unstable, most of all where that element is among its competing phases.", "r²SCAN can give a metal moments that are too large, or that the real one lacks, and can choose the wrong order."], "caution": "The crystal's structure or ground state is in some doubt; see the notes after the results.", "values": {"filled_shells": {"Sc 3d": {"electrons_per_atom": 1.9, "centre_eV": -1.49, "lower_mark_eV": -3.4, "upper_mark_eV": -0.2}, "Fe 3d": {"electrons_per_atom": 6.9, "centre_eV": -2.36, "lower_mark_eV": -3.6, "upper_mark_eV": -0.9}, "Cu 3d": {"electrons_per_atom": 9.7, "centre_eV": -3.29, "lower_mark_eV": -3.5, "upper_mark_eV": -3.0}}, "states_at_the_fermi_level_per_eV_per_atom": 0.72, "mean_states_per_eV_per_atom_in_ranges_from_the_fermi_level": {"−1.5 to 0 eV": 0.91, "−0.3 to 0 eV": 0.83, "0 to 0.3 eV": 0.96, "0 to 1.5 eV": 1.33}, "shares_at_the_fermi_level_percent": {"Sc 3d": 61, "Fe 3d": 14, "Cu 3d": 1, "the rest": 24}, "states_at_the_fermi_level_per_eV_per_atom_of_its_element": {"Sc 3d": 0.7, "Fe 3d": 0.41, "Cu 3d": 0.059}}, "structure": {"cell": {"a": 6.782, "c": 13.517}, "sites": [["Sc", "4c", 0, 0, 0], ["Sc", "16l", 0.1747, 0.6747, 0.145], ["Fe", "8h", 0.3837, 0.8837, 0], ["Cu", "4a", 0, 0, 0.25]], "relaxed_in": "r²SCAN", "starting_structure": "a guess, made by putting other elements into a known structure and scaling its cell"}, "ground_state": {"method": "r²SCAN", "program": "our DFT code", "energy_above_hull_meV_per_atom": 109, "magnetic_order": "ferromagnetic", "kind_of_order_is_decided_in_this_method": false}, "notes_on_the_results": {"notes": ["Within 1.5 eV of the Fermi level the density of states, per eV and atom and averaged over about 0.1 eV, is highest (1.63) at the upper end of that range. Within 1.5 eV of the Fermi level it is lowest (0.70) at −0.90 eV.", "The remaining notes are on the crystal's structure and ground state.", "The magnetic order is undecided, since the lowest states are too close to rank with confidence."]}, "run_times": {"this_property": ["Our DFT code, r²SCAN single point with density of states (16 atoms, 6×6×6 k-mesh, 11×11×11 k-mesh for the density of states, spin-polarised): 1.9 min on 16 vCPUs (Intel Xeon)."]}}